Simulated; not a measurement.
{"material": "amorphous Sb₅₈Ge₅S₃₇", "nominal_atomic_percent": {"Ge": 5.0, "S": 37.0, "Sb": 58.0}, "how_its_cells_were_made": "A learned potential (a NEP) cooled 6 melts of about 100 atoms (starting temperature 1200 K) at 0.7 K/ps, under 0.3 GPa, and another, PET-MAD, annealed them. VASP, in r²SCAN+rVV10 without spin, then relaxed each glass's atoms and volume at 0 K. The melts were cooled under a load, which was chosen to bring six trial glasses near their measured densities. So fast a quench leaves more disorder than a real glass has, and the composition may really crystallise or unmix.", "cell": "Number 3 of 6. One cell's values scatter about the glass's.", "atoms_in_the_cell": {"Ge": 5, "S": 37, "Sb": 58}, "structure": {"method": "A learned potential's quench, last relaxed in r²SCAN+rVV10 by our DFT code.", "cubic_cell_side_angstrom": 14.372, "positions_angstrom": {"Ge": [[7.39, 2.61, 4.92], [0.93, 11.36, 4.53], [3.96, 13.27, 9.29], [12.6, 3.37, 0.33], [12.58, 8.52, 2.88]], "S": [[12.92, 6.55, 1.66], [2.63, 8.45, 12.15], [6.52, 0.74, 6.11], [5.5, 4.0, 4.49], [3.89, 13.77, 11.47], [6.74, 1.15, 9.81], [12.1, 1.67, 7.99], [12.24, 1.17, 14.32], [2.45, 12.93, 0.69], [4.5, 7.31, 5.27], [10.36, 8.17, 3.64], [6.23, 11.61, 1.51], [2.24, 11.92, 8.8], [8.31, 9.62, 6.61], [9.15, 11.48, 3.74], [3.55, 0.67, 8.01], [11.23, 5.36, 11.27], [13.61, 0.56, 5.0], [11.12, 12.22, 7.52], [2.0, 5.73, 2.55], [9.9, 0.53, 5.17], [1.7, 9.41, 3.98], [5.84, 12.16, 8.9], [4.64, 0.57, 2.81], [14.34, 13.31, 12.14], [14.06, 4.05, 13.12], [8.28, 3.79, 6.81], [14.16, 11.37, 6.46], [3.44, 7.39, 8.81], [14.12, 12.18, 2.83], [13.74, 3.09, 2.27], [0.67, 1.37, 10.38], [14.23, 4.78, 9.55], [5.56, 10.9, 4.97], [2.51, 12.91, 5.1], [7.88, 7.12, 0.46], [1.12, 6.87, 6.48]], "Sb": [[9.05, 13.47, 7.09], [11.82, 10.7, 11.06], [9.07, 13.76, 0.76], [9.18, 2.86, 12.99], [9.72, 1.41, 8.8], [2.48, 0.97, 3.87], [0.86, 0.32, 1.45], [1.25, 2.94, 8.6], [5.63, 2.11, 7.86], [5.38, 4.27, 0.77], [10.76, 10.04, 6.3], [4.26, 8.28, 2.04], [1.0, 13.4, 7.2], [8.63, 7.32, 8.9], [13.33, 7.74, 12.95], [7.33, 4.75, 11.87], [13.46, 13.83, 9.88], [12.83, 3.43, 11.04], [13.58, 8.1, 5.49], [9.36, 4.68, 9.79], [7.52, 1.83, 0.7], [9.82, 10.04, 0.13], [4.95, 5.53, 8.48], [3.03, 3.48, 2.11], [0.59, 8.75, 10.74], [14.03, 5.32, 3.4], [10.61, 8.42, 12.25], [4.04, 11.51, 12.41], [9.03, 3.67, 2.48], [4.22, 6.02, 13.2], [5.54, 2.48, 11.55], [7.94, 11.41, 12.76], [2.87, 8.58, 6.61], [7.45, 13.13, 3.04], [12.16, 13.14, 4.05], [4.84, 10.11, 9.94], [7.13, 8.96, 11.41], [10.78, 0.1, 11.13], [7.78, 6.21, 6.35], [14.01, 10.08, 0.18], [2.32, 2.11, 14.04], [11.9, 11.87, 13.72], [12.09, 6.0, 6.8], [1.12, 11.13, 12.25], [10.42, 4.91, 0.21], [11.77, 2.11, 5.62], [6.96, 5.9, 2.49], [5.87, 8.24, 14.02], [9.4, 12.05, 10.35], [3.33, 4.04, 10.35], [11.09, 0.8, 2.13], [11.31, 8.17, 8.5], [4.21, 11.07, 2.89], [10.15, 5.98, 4.71], [2.13, 7.43, 0.21], [3.73, 5.03, 5.85], [7.56, 9.65, 4.25], [4.34, 0.13, 0.36]]}}, "density": {"method": "The volume that VASP's r²SCAN+rVV10 gave after the learned potential's quench.", "known_error": "It was about 4% under the measured density in 32 chalcogenide glasses and films.", "g_per_cm3": 4.82}, "thermal_conductivity": {"method": "Calculated by the harmonic theory of Allen and Feldman, in r²SCAN+rVV10 without spin, by our plane-wave PAW DFT code. That relaxed the cell's atoms again at its volume, to 0.003 eV/Å, and found its force constants by perturbation theory, at 300 eV and Γ. They were interpolated to 4×4×4 wavevectors, with the long-ranged forces of the Born charges. A mode's diffusivity sums its couplings to the others by the heat flux, and we gave that sum's delta function a Gaussian's standard deviation of 0.44 meV, which is four spacings of the lower half of the modes. The modes have Bose–Einstein statistics, and the structure is frozen at every temperature. Anharmonicity, the long free paths of sound waves, any electrons' heat and a film's interfaces are left out.", "known_error": "It usually reads low, and it failed its check on changes. For about 35 chalcogenide glasses and films at room temperature, it gave a median of about 0.75 of the measured value, and 0.6 to 1.15 for eight in ten. Most bulk selenides read about 0.7, as did Ge₂Sb₂Te₅, the best-measured film, while one laboratory's films and two Te-rich glasses mostly read high. It followed the changes among bulk Ge–Ga–Se glasses, but among like tellurides it did worse than assuming none. Other temperatures are unchecked, and many such glasses soften or crystallise below 600 K.", "at_300_k_w_per_m_k": 0.142, "along_x_y_and_z_at_300_k_w_per_m_k": [0.161, 0.143, 0.123], "by_temperature_w_per_m_k": {"100 K": 0.125, "150 K": 0.134, "200 K": 0.139, "250 K": 0.141, "300 K": 0.142, "400 K": 0.143, "500 K": 0.144, "600 K": 0.145}}, "dielectric_response": {"method": "Perturbation theory in r²SCAN+rVV10 by our DFT code, on one shifted k-point, with the ions' part from the harmonic modes at Γ. One soft mode can dominate that part in a cell.", "known_error": "These weren't checked against measurements, and defect levels in a quenched cell's gap can inflate them. In 99 chalcogenide cells the electronic constant was a median 6% above that of a method in VASP, and the static one 9%. In this cell, the program warned that the k-points may be too few for this response.", "electronic_dielectric_constant": 13.5, "static_dielectric_constant": 25.2, "mean_born_charges_e": {"Ge": 2.45, "S": -2.32, "Sb": 1.27}}, "run_times": ["r²SCAN+rVV10 relaxation, perturbation theory with a field and Allen–Feldman sums in our DFT code (100 atoms): 758 s on 16 vCPUs (AMD EPYC)."]}